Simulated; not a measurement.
{"reaction": "[Cd(OH)2]2 → 2 Cd(OH)2", "what": "Splitting the dimer of dihydroxocadmium, in the gas", "ligands": {"OH": "hydroxo"}, "about": "Each species is calculated as one uncharged molecule in vacuum, in its lowest form found, whatever its form in a real solid, liquid or vapour. Molecules are chosen to fill series, and some have never been made.", "series": ["Splitting the dimer of M(OH)2, in the gas", "Splitting the dimer of CdZ2, in the gas"], "method": {"program": "The DFT code, in Gaussian basis sets, with all electrons and scalar relativity (X2C).", "structures": "Shapes, conformers and spins were searched with the learned potential OrbMol-v2. The lowest few of each spin were then relaxed in PBE0-D3(BJ), which also gave the harmonic vibrations. That used x2c-TZVPPall on C and H, and the energies' basis on other atoms.", "energies": "Single points on those structures, each with a search for lower electronic states, in x2c-TZVPPall (quadruple zeta from K on) with added diffuse functions, and with no counterpoise correction. Open shells are unrestricted, and so is a singlet where that lowers it. Each species has the spin that is lowest in ωB97M-V, which is the main method. ωB97M(2) is a double hybrid.", "CCSD(T)": "On restricted Hartree–Fock orbitals, in x2c-TZVPPall, plus MP2's change on going to x2c-QZVPPall with added diffuse functions. Hf to Hg instead have cc-pwCVTZ-PP and cc-pwCVQZ-PP, with core potentials. The valence is correlated, with any shells just under it, and the rest is frozen. It isn't extrapolated to a complete basis.", "thermal_terms": "An ideal gas at 1 bar, of rigid rotors with PBE0-D3(BJ)'s unscaled harmonic vibrations. The entropy of modes under about 100 cm⁻¹ is damped by Grimme's formula. Only one conformer counts, so entropies and free energies of floppy molecules are rough. All the methods share these terms, and the spin–orbit shift.", "charges_and_bond_orders": "Intrinsic charges and spin populations come from the DFT code's own form of intrinsic atomic orbitals, and bond orders are Wiberg–Mayer indices in similar orbitals.", "spin_orbit_coupling": "Its shift is that of self-consistent two-component PBE0, in a triple-zeta basis with spin–orbit core potentials on heavy atoms. A light degenerate radical has its first-order lowering instead, and a free F, Cl or Br atom has its hydride's shift plus that lowering (an atom's from the DFT code's built-in PBE atom)."}, "check_against_measurements": "This reaction counts as unchecked, as the check had too few cases like it. On 20 measured enthalpies of splitting dimers (halides of Li, Na, K, Al, Ga, In, Sn and Fe, and Al2Me6), ωB97M-V is off by a mean of 5 kJ/mol (3.1%), and passes the marks that were set beforehand.", "check_of_the_search": "Of 139 random reactions that were searched again, with 2.5 times the effort and other random starts, 0 of 263 species and 2 of 32 saddles came out over 4 kJ/mol lower. The largest fall in a barrier was 41 kJ/mol (13%). The reaction enthalpies moved by a mean of 0.1 kJ/mol (0.04%). That leaves out 1 whose repeat hadn't ended.", "doubts": ["Some of these results are doubtful; see the notes after them."], "products_less_reactants": {"enthalpy_at_298_K_kJ_per_mol": {"ωB97M-V": 146.5, "PBE0-D3(BJ)": 130.4, "r²SCAN-D4": 134.6, "ωB97M(2)": 143.1, "CCSD(T)": 142.8}, "agreement": "The 5 values agree on its sign. They span 16 kJ/mol, or 11% of ωB97M-V's.", "its_parts_kJ_per_mol": {"ωB97M-V electronic energy": 151.5, "spin–orbit shift": -0.2, "PBE0-D3(BJ) zero-point energy": -4.0, "heating to 298 K": -0.9}, "PBE0-D3(BJ)_entropy_at_298_K_J_per_mol_K": 151, "ωB97M-V_Gibbs_energy_at_1_bar_kJ_per_mol": {"298 K": 102, "500 K": 68, "700 K": 36}, "D3(BJ)_dispersion's_part_of_PBE0's_value_kJ_per_mol": 8.8}, "ceilings_on_the_rate": {"method": "A rough ceiling, as no path was searched: the equilibrium constant, times the rate at which the two products would rejoin if every collision of hard spheres 5 Å across did so, and at most kT/h. A barrier to rejoining, a change of spin or the need to line up makes the real rate lower, perhaps by powers of ten. It's the forward rate alone, in the high-pressure limit, so a small molecule at a reactor's pressure can be far slower, and a surface far faster. The rates aren't checked against measurements, and an error of 10 kJ/mol changes one 8-fold at 300 °C. The methods share their entropies, whose error can be tenfold too, and isn't in the spread.", "200 °C": {"log10_of_the_rate_per_s": {"ωB97M-V": 1.3, "PBE0-D3(BJ)": 3.1, "r²SCAN-D4": 2.6, "ωB97M(2)": 1.7, "CCSD(T)": 1.7}, "spread_across_methods_in_powers_of_ten": 1.8, "in_ωB97M-V": {"set_by": "the products' parting", "ΔH_kJ_per_mol": 143, "log10_of_the_prefactor_of_exp(−ΔH/RT)_per_s": 17.2}}, "300 °C": {"log10_of_the_rate_per_s": {"ωB97M-V": 4.2, "PBE0-D3(BJ)": 5.6, "r²SCAN-D4": 5.3, "ωB97M(2)": 4.5, "CCSD(T)": 4.5}, "spread_across_methods_in_powers_of_ten": 1.5, "in_ωB97M-V": {"set_by": "the products' parting", "ΔH_kJ_per_mol": 142, "log10_of_the_prefactor_of_exp(−ΔH/RT)_per_s": 17.1}}, "400 °C": {"log10_of_the_rate_per_s": {"ωB97M-V": 6.2, "PBE0-D3(BJ)": 7.4, "r²SCAN-D4": 7.1, "ωB97M(2)": 6.4, "CCSD(T)": 6.5}, "spread_across_methods_in_powers_of_ten": 1.2, "in_ωB97M-V": {"set_by": "the products' parting", "ΔH_kJ_per_mol": 140, "log10_of_the_prefactor_of_exp(−ΔH/RT)_per_s": 17.0}}}, "species": [{"species": "[Cd(OH)2]2", "name": "dihydroxocadmium dimer", "formula": "H4Cd2O4", "spin": "singlet", "starts_relaxed": {"by the learned potential": 56, "by DFT, until clearly higher": 1}, "in_PBE0-D3(BJ)": {"bonds_to_the_centre": [{"ligand": "OH", "count": 2, "binds": "bridging", "distances_Å": {"Cd–O": [2.122, 2.164]}, "sum_of_those_bonds'_orders": 0.47, "ligand's_intrinsic_charge_e": -0.76}, {"ligand": "OH", "count": 2, "distances_Å": {"Cd–O": 1.992}, "bond_order": 0.53, "relaxed_force_constant_N_per_m": 267, "ligand's_intrinsic_charge_e": -0.7}], "angles_degrees": {"O–Cd–O": [76, 133, 151]}, "distance_between_the_centres_Å": 3.376, "bond_order_between_the_centres": 0.0, "centre's_charge_e": {"intrinsic": 1.46, "Bader": 1.26}, "dipole_moment_D": 0.21, "highest_filled_level_eV": -7.69, "orbital_gap_eV": 5.83, "zero_point_energy_kJ_per_mol": 136.4, "entropy_at_298_K_J_per_mol_K": 453, "strongest_harmonic_infrared_bands_[cm⁻¹,km/mol]": [[226, 126], [462, 89], [567, 189], [778, 149], [3961, 114]], "atoms_Å": "Cd 0.000 0.000 0.000; O 1.542 -0.980 -1.160; H 2.049 -0.597 -1.872; O -1.076 1.650 -0.297; H -1.693 1.808 0.418; Cd 2.166 -2.588 0.076; O 0.533 -1.687 1.166; H 0.182 -1.929 2.020; O 3.348 -4.147 0.451; H 3.966 -4.308 -0.264"}}, {"species": "Cd(OH)2", "name": "dihydroxocadmium", "formula": "H2CdO2", "spin": "singlet", "starts_relaxed": {"by the learned potential": 32, "by DFT, until clearly higher": 3}, "in_PBE0-D3(BJ)": {"bonds_to_the_centre": [{"ligand": "OH", "count": 2, "distances_Å": {"Cd–O": 1.958}, "bond_order": 0.52, "relaxed_force_constant_N_per_m": 301, "ligand's_intrinsic_charge_e": -0.69}], "angles_degrees": {"O–Cd–O": [175]}, "centre's_charge_e": {"intrinsic": 1.38, "Bader": 1.17}, "dipole_moment_D": 1.78, "highest_filled_level_eV": -8.21, "orbital_gap_eV": 6.65, "zero_point_energy_kJ_per_mol": 66.2, "entropy_at_298_K_J_per_mol_K": 302, "strongest_harmonic_infrared_bands_[cm⁻¹,km/mol]": [[118, 94], [149, 10], [649, 123], [816, 99], [3908, 100]], "atoms_Å": "Cd 0.000 0.000 0.000; O -0.130 -1.950 -0.118; H 0.616 -2.340 -0.575; O -0.041 1.956 0.067; H 0.363 2.304 0.863"}}], "notes_on_the_results": {"doubts": ["In PBE0-D3(BJ), [Cd(OH)2]2 keeps 1 stray imaginary mode, of up to 49i cm⁻¹, which pushing the atoms that way didn't remove."], "remarks": ["The dimer is bridged by 2 OH."]}, "run_times": ["search over shapes, conformers and spins, with the learned potential OrbMol-v2, 2 runs (5 to 10 atoms): 30 to 98 s each on 4 vCPUs (AMD EPYC).", "PBE0-D3(BJ) relaxations and vibrations, in the DFT code (10 atoms): 241 s on 8 vCPUs (AMD EPYC).", "single points in four functionals, with PBE0's charges and bond orders, in the DFT code (10 atoms): 93 s on 8 vCPUs (AMD EPYC).", "PBE0-D3(BJ) relaxations and vibrations, in the DFT code (5 atoms): 178 s on 4 vCPUs (AMD EPYC).", "single points in four functionals, with PBE0's charges and bond orders, in the DFT code (5 atoms): 50 s on 4 vCPUs (AMD EPYC).", "PBE0 single points without and with spin–orbit coupling, in the DFT code, 2 runs (5 to 10 atoms): 8 to 17 s each on 4 vCPUs (AMD EPYC).", "CCSD(T) in a triple-zeta basis, and MP2 in a quadruple-zeta one, in the DFT code (10 atoms): 201 s on 16 vCPUs (AMD EPYC).", "CCSD(T) in a triple-zeta basis, and MP2 in a quadruple-zeta one, in the DFT code (5 atoms): 14 s on 8 vCPUs (AMD EPYC)."]}